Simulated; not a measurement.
{"formula": "YPt7Bi2P2", "space_group": "I4/mmm", "property": "relaxed structure and formation energy", "method": {"name": "r²SCAN", "program": "dft", "known_error": "On compounds other than oxides and halides in our tests, it missed measured formation enthalpies by 0.06 eV per atom and volumes by 1.6% on average. Its competing phases and elements may have used any of our builds. Put on one zero, their energies agreed within 0.13 meV per atom in nine of ten, but about one magnetic run in fifty ended in another state."}, "notes": ["A learned potential took the relaxation's first steps, and DFT finished it. No distortion of lower symmetry was looked for, except any that an order of spins or orbitals brings, so the crystal may be unstable against one.", "The values with spin–orbit coupling rest on a further run, with no atom moved. All the others leave it out. In our tests on four compounds of Pb, formation energies lay 0.12 eV per atom below measured enthalpies on average without the coupling, and 0.03 below with it.", "The hull is built from a list of measured and predicted phases of these elements, in the same method. Most of those were relaxed by a learned potential and then loosely by DFT, which in a few left the potential's cell as it was.", "In our tests the cohesive energies of 22 transition metals missed by 0.4 eV per atom on average, and a compound carries its elements' errors in proportion.", "Without spin–orbit coupling, which lowers free atoms of Tl, Pb, Bi and Po, the cohesive energy is too high.", "The states at the Fermi level are averaged over about 0.1 eV.", "A label such as Pt1 counts that element's sites, in the structure's order.", "Our list of phases has no other structure of this formula, so none was compared."], "values": {"formation_energy_eV_per_atom": -0.701, "energy_above_hull_meV_per_atom": 0, "cohesive_energy_eV_per_atom": 5.3, "band_gap_eV": 0.0, "states_at_fermi_level_per_eV_per_atom": 0.3, "unenhanced_sommerfeld_coefficient_mJ_per_K2_per_mol_of_atoms": 0.7, "density_g_per_cm3": 13.68, "volume_Å3_per_atom": 19.57, "magnetic_order": "none", "formation_energy_with_spin_orbit_eV_per_atom": -0.641, "band_gap_with_spin_orbit_eV": 0.0, "states_at_fermi_level_with_spin_orbit_per_eV_per_atom": 0.29, "dimensions_of_bonding": 3, "is_polar": false, "nearest_neighbours_Å": {"Pt–P": 2.27, "Pt–Bi": 2.82, "Y–Pt": 2.82}, "neighbours": {"Y": "12 Pt (4 at 2.82 and 8 at 2.95 Å) [cuboctahedron]", "Pt1": "4 Y at 2.82 Å and 8 Pt at 2.95 Å [cuboctahedron]", "Pt2": "1 P at 2.27 Å and 5 Bi (1 at 2.82 and 4 at 2.86 Å)", "Pt3": "2 P at 2.37 Å (115° apart), 6 Pt (4 at 2.82 and 2 at 2.95 Å) and 2 Y at 2.95 Å", "Bi": "5 Pt (1 at 2.82 and 4 at 2.86 Å) [square pyramid]", "P": "5 Pt (1 at 2.27 and 4 at 2.37 Å) [distorted PPt₅ square pyramid]"}, "shortest_distances_of_other_pairs_Å": {"Bi–Bi": 3.68, "Y–Y": 3.99}, "lowest_mixture_of_other_formulas": [{"formula": "YPt5P", "space_group": "P4/mmm", "share_of_atoms": 0.438, "formation_energy_eV_per_atom": -0.867, "structure_is_from": "our own calculations"}, {"formula": "PtBi", "space_group": "P6_3/mmc", "share_of_atoms": 0.333, "formation_energy_eV_per_atom": -0.277, "structure_is_from": "the Materials Project"}, {"formula": "PtP2", "space_group": "Pa-3", "share_of_atoms": 0.125, "formation_energy_eV_per_atom": -0.794, "structure_is_from": "the Materials Project"}, {"formula": "YPt3P", "space_group": "P4mm", "share_of_atoms": 0.104, "formation_energy_eV_per_atom": -1.109, "structure_is_by_analogy": true}], "energy_above_that_mixture_meV_per_atom": -14}, "structure": {"cell": {"a": 3.994, "c": 29.431}, "sites": [["Y", "2a", 0, 0, 0], ["Pt", "2b", 0, 0, 0.5], ["Pt", "4e", 0, 0, 0.3058], ["Pt", "8g", 0, 0.5, 0.0738], ["Bi", "4e", 0, 0, 0.21], ["P", "4e", 0, 0, 0.383]], "relaxed_in": "r²SCAN", "before_relaxation": {"source": "a calculated one from the Alexandria database", "space_group": "I4/mmm", "cell": {"a": 4.026, "c": 29.659}, "sites": [["Y", "2a", 0, 0, 0], ["Pt", "2b", 0, 0, 0.5], ["Pt", "4e", 0, 0, 0.3062], ["Pt", "8g", 0, 0.5, 0.0736], ["Bi", "4e", 0, 0, 0.2101], ["P", "4e", 0, 0, 0.3833]]}}, "notes_on_the_results": {"notes": ["The formation energy is relative to hcp Y (ferromagnetic in r²SCAN, unlike the real metal; the moments lower that metal by about 40 meV per Y atom), fcc Pt, rhombohedral Bi and black P (measured enthalpies usually start from red P or else from white P, which lies higher).", "No lower state came from starting with parallel spins."]}, "run_times": {"relaxation_and_ground_state": ["The learned potential PET-MAD, first guess at the structure, which DFT may not use (12 atoms): 11 s on 4 vCPUs (Intel Xeon).", "r²SCAN single point, 5 runs (12 atoms): from 14 s (243 k-points, light settings) to 25 s (243 k-points, spin-polarised, light settings) on 4 vCPUs (AMD EPYC), summing to 1.7 min.", "r²SCAN relaxation (12 atoms, 200 k-points, 6 steps): 11 s on 16 vCPUs (AMD EPYC).", "r²SCAN single point with band energies (12 atoms, 200 k-points, bands at 119 k-points): 15 s on 16 vCPUs (AMD EPYC).", "r²SCAN single point with density of states (12 atoms, 81 k-points, 648-point k-mesh for the density of states): 27 s on 4 vCPUs (AMD EPYC).", "r²SCAN+SOC single point with density of states (12 atoms, 81 k-points, 648-point k-mesh for the density of states): 25 s on 16 vCPUs (AMD EPYC).", "Together these used 23 vCPU-minutes."]}}